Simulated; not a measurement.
{"formula": "Pd8AgGa2", "space_group": "C2/m", "property": "electric field gradients and quadrupole couplings", "method": {"name": "r²SCAN", "program": "our DFT code", "known_error": "In our tests on 74 crystals, 83 quadrupole couplings of various elements lay typically 10% from the measured ones, and within 25% four times in five, though small ones can be far off."}, "notes": ["The gradients are for atoms at rest. Vzz is the tensor's principal value of largest size. A coupling is the size of eQVzz/h, for the isotope's tabulated quadrupole moment Q (Stone, IAEA, INDC(NDS)-0833, 2021). A site's number counts its element's sites in the structure's order."], "caution": "Some of these results are doubtful; see the notes after them.", "structure": {"cell": {"a": 13.72, "b": 4.033, "c": 6.337, "beta": 109.98}, "sites": [["Pd", "4i", 0.1043, 0, 0.4717], ["Pd", "4i", 0.1798, 0, 0.9268], ["Pd", "4i", 0.3461, 0, 0.778], ["Pd", "4i", 0.4572, 0, 0.2729], ["Ag", "2a", 0, 0, 0], ["Ga", "4i", 0.2818, 0, 0.3394]], "relaxed_in": "r²SCAN", "starting_structure": "a calculated one from the Alexandria database"}, "values": {"sites": {"Pd1": {"Vzz_1e21_V_per_m2": 2.71, "asymmetry": 0.56, "isotope": "105Pd", "quadrupole_coupling_size_MHz": 43.3, "highest_NQR_line_MHz": 12.3}, "Pd2": {"Vzz_1e21_V_per_m2": 2.43, "asymmetry": 0.63, "isotope": "105Pd", "quadrupole_coupling_size_MHz": 38.8, "highest_NQR_line_MHz": 10.9}, "Pd3": {"Vzz_1e21_V_per_m2": -4.08, "asymmetry": 0.8, "isotope": "105Pd", "quadrupole_coupling_size_MHz": 65.1, "highest_NQR_line_MHz": 17.8}, "Pd4": {"Vzz_1e21_V_per_m2": 2.19, "asymmetry": 0.9, "isotope": "105Pd", "quadrupole_coupling_size_MHz": 35.0, "highest_NQR_line_MHz": 9.39}, "Ag": {"Vzz_1e21_V_per_m2": -1.37, "asymmetry": 0.65}, "Ga": {"Vzz_1e21_V_per_m2": -3.27, "asymmetry": 0.93, "Vzz_axis": "at 25° to its shortest bond (to Pd)", "isotope": "69Ga", "quadrupole_coupling_size_MHz": 13.5, "highest_NQR_line_MHz": 7.66}}}, "ground_state": {"method": "r²SCAN", "program": "our DFT code", "energy_above_hull_meV_per_atom": 19, "magnetic_order": "none"}, "notes_on_the_results": {"notes": ["By Löwdin's projections, Ga's p orbital along the axis of Vzz holds 0.76 electrons, and the two across it 0.68 each on average. These counts move charge from anions to cations, so they compare only between sites with like neighbours, and to about 0.03 electron. In our tests an imbalance of under 0.2 electron followed the gradient poorly.", "The gradient at Pd1, Pd2, Pd3 and Pd4 is what is left of large parts that cancel. In our repeats of gradients over 0.3 × 10²¹ V/m² that passed our other checks, our DFT code's and VASP's sizes differed by over a quarter at 3 of 36 sites of Pd and 12 of 55 of Pt.", "At Pd1, Pd2, Pd3, Pd4 and Ag, a coarser mesh of k-points may change the gradient by up to a quarter, or by 0.04 × 10²¹ V/m² where it is small.", "Where the asymmetry is near 1, Vzz's sign and axis say little."]}, "run_times": {"this_property": ["Our DFT code, r²SCAN single point with electric field gradients, 2 runs (11 atoms): 16 s (576 k-points) and 28 s (1,250 k-points) on 16 vCPUs (AMD EPYC).", "Our DFT code, r²SCAN single point (11 atoms, 576 k-points): 24 s on 16 vCPUs (AMD EPYC).", "Together these used 18 vCPU-minutes."]}}